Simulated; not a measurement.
{"formula": "Zr12In3Ga", "space_group": "P4/mmm", "property": "relaxed structure and formation energy", "method": {"name": "r²SCAN", "program": "dft", "known_error": "On alloys and other crystals with few anions or none in our tests, it missed measured formation enthalpies by 0.05 eV per atom and volumes by 1.5% on average. Its competing phases and elements may have used any of our builds. Put on one zero, their energies agreed within 0.13 meV per atom in nine of ten, but about one magnetic run in fifty ended in another state."}, "notes": ["A learned potential took the relaxation's first steps, and DFT finished it. No distortion of lower symmetry was looked for, except any that an order of spins or orbitals brings, so the crystal may be unstable against one.", "The hull is built from a list of measured and predicted phases of these elements, in the same method. Most of those were relaxed by a learned potential and then loosely by DFT, which in a few left the potential's cell as it was.", "In our tests the cohesive energies of 22 transition metals missed by 0.4 eV per atom on average, and a compound carries its elements' errors in proportion.", "The states at the Fermi level are averaged over about 0.1 eV.", "A label such as Zr1 counts that element's sites, in the structure's order.", "The formation energy is relative to ω-Zr (lower in r²SCAN than its usual form), tetragonal In and α-Ga.", "Our list of phases has no other structure of this formula, so none was compared."], "values": {"formation_energy_eV_per_atom": -0.309, "energy_above_hull_meV_per_atom": 14, "cohesive_energy_eV_per_atom": 5.2, "band_gap_eV": 0.0, "states_at_fermi_level_per_eV_per_atom": 0.7, "unenhanced_sommerfeld_coefficient_mJ_per_K2_per_mol_of_atoms": 1.65, "density_g_per_cm3": 7.18, "volume_Å3_per_atom": 21.82, "magnetic_order": "none", "dimensions_of_bonding": 3, "is_polar": false, "nearest_neighbours_Å": {"Zr–Ga": 3.06, "Zr–Zr": 3.06, "Zr–In": 3.14}, "neighbours": {"Zr1, Zr3 and Zr4": "4 In at 3.14 to 3.16 Å and 8 Zr at 3.14 to 3.16 Å [cuboctahedron]", "Zr2": "8 Zr at 3.06 Å and 4 Ga at 3.14 Å [cuboctahedron]", "Zr5": "8 Zr (2 at 3.06, 4 at 3.14 and 2 at 3.16 Å), 2 Ga at 3.06 Å and 2 In at 3.16 Å [cuboctahedron]", "In1 and In2": "12 Zr at 3.14 to 3.16 Å [cuboctahedron]", "Ga": "12 Zr (8 at 3.06 and 4 at 3.14 Å) [cuboctahedron]"}, "lowest_mixture_of_other_formulas": [{"formula": "Zr3In", "space_group": "Pm-3m", "share_of_atoms": 0.75, "formation_energy_eV_per_atom": -0.298, "structure_is_from": "the Materials Project"}, {"formula": "Zr2Ga", "space_group": "I4/mcm", "share_of_atoms": 0.188, "formation_energy_eV_per_atom": -0.53, "structure_is_from": "the Materials Project"}, {"formula": "Zr", "share_of_atoms": 0.062}], "energy_above_that_mixture_meV_per_atom": 14}, "structure": {"cell": {"a": 4.44, "c": 17.712}, "sites": [["Zr", "1a", 0, 0, 0], ["Zr", "1b", 0, 0, 0.5], ["Zr", "2g", 0, 0, 0.2538], ["Zr", "4i", 0, 0.5, 0.1267], ["Zr", "4i", 0, 0.5, 0.3808], ["In", "1c", 0.5, 0.5, 0], ["In", "2h", 0.5, 0.5, 0.2534], ["Ga", "1d", 0.5, 0.5, 0.5]], "relaxed_in": "r²SCAN", "before_relaxation": {"source": "a calculated one from the Alexandria database", "space_group": "P4/mmm", "cell": {"a": 4.453, "c": 17.744}, "sites": [["Zr", "1a", 0, 0, 0], ["Zr", "1b", 0, 0, 0.5], ["Zr", "2g", 0, 0, 0.2535], ["Zr", "4i", 0, 0.5, 0.1266], ["Zr", "4i", 0, 0.5, 0.3807], ["In", "1c", 0.5, 0.5, 0], ["In", "2h", 0.5, 0.5, 0.2533], ["Ga", "1d", 0.5, 0.5, 0.5]]}}, "notes_on_the_results": {"notes": ["The relaxed crystal is itself among the listed phases, one from Alexandria.", "No lower state came from starting with parallel or opposed spins."]}, "run_times": {"relaxation_and_ground_state": ["The learned potential PET-MAD, first guess at the structure, which DFT may not use (16 atoms): 15 s on 4 vCPUs (AMD EPYC).", "r²SCAN single point, 12 runs (16 atoms): from 14 s (98 k-points, light settings) to 53 s (98 k-points, spin-polarised, light settings) on 4 vCPUs (Intel Xeon), summing to 7.8 min.", "r²SCAN single point, 2 runs (16 atoms): 12 s (98 k-points, spin-polarised, light settings) and 35 s (676 k-points) on 16 vCPUs.", "r²SCAN relaxation (16 atoms, 144 k-points, 4 steps): 21 s on 16 vCPUs (Intel Xeon).", "r²SCAN single point with band energies (16 atoms, 243 k-points, bands at 100 k-points): 16 s on 16 vCPUs (Intel Xeon).", "Together these used 55 vCPU-minutes."]}}